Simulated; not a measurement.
{"material": "RhAs on GaN(10-10)", "family": "contacts to nitride semiconductors", "design": {"semiconductor": "GaN", "face": "(10-10)", "contact": "RhAs"}, "name": "RhAs on GaN(10-10)", "semiconductor": "GaN", "semiconductor_face": "(10-10)", "contact": "RhAs", "contact_structure": "relaxed from COD 9017395", "contact_space_group": "Pnma", "spin": "none, so any magnetic order is left out", "terminating_element": null, "segregated_element": null, "method": "Periodic cells of alternating semiconductor and contact, each with two interfaces and its own orientation of the contact, which takes the strain. The learned potential PET-MAD chose each cell's endings and arrangement. Our DFT code then relaxed all but the semiconductor's middle in r²SCAN (PAW, 480 eV). A barrier joins r²SCAN's Fermi level to the bulk's HSE06 band edges through the electrostatic potential in that middle, with spin–orbit coupling in the valence edge. It and the interface energy are means of the cell's two interfaces. The interface energy is against the bulk semiconductor and the strained contact, whose strain energy is the learned potential's, at the chemical potentials given, which are in the middle of any range that is left free, and against the pure element for any added atoms. That with no reservoir has each cell at the potentials that favour it least, of those that the two crystals allow. A relaxation has settled once its forces are under 0.12 eV/Å and the next step promises under 0.03 eV, or once they are under 0.35 eV/Å and two steps have gained under 0.03 eV.", "check_against_measurements": {"summary": "This method failed its comparison with measurements on such contacts. Against published electron barriers of 13 contacts on GaN and AlN, it was 1.16 eV off (root mean square), though studies of n-type and p-type layers differ by more than that among themselves. Within one study, the difference between two contacts was 1.00 eV off, which is worse than the 0.42 eV of predicting none. AlGaN₂, BN, most compounds and interface energies are unchecked. That comparison came before the search was made to favour stoichiometric faces, and a rerun of most of its cases was still worse than predicting none. The calculated gaps of GaN and AlN are 3.15 and 5.61 eV, against a measured 3.43 (Liu et al., MRS Proceedings) and 6.02 (Physical Review B 82, 075208, 2010). So these values are this method's, and aren't known to be a real contact's.", "properties": {}}, "notes": ["arsenic's chemical potential is against its layers as r²SCAN relaxed them, which lie much further apart than in grey arsenic", "every interface is clean and at 0 K; the search lets the outer 3 to 4 Å of each crystal mix, which for a reactive metal can take up most or all of the contact, as that may be only 11 Å thick", "the search is short and can miss the lowest arrangement, and the barriers have no image lowering or band bending", "the k-mesh is shifted to leave out the zone's centre, so states at a band's very edge aren't sampled; a negative barrier means that the Fermi level lies in the band, and its size is rough", "VASP supplied the band edges' small steps from the k-mesh to the true extrema, and the spin–orbit shift", "in choosing the cells, any more or less N than a stoichiometric face has was priced at whichever end of the semiconductor's range of chemical potentials favours it least"], "electron_barrier_eV": 1.25, "hole_barrier_eV": 1.9, "hse06_band_gap_eV": 3.15, "interface_energy_J_per_m2": 1.74, "interface_energy_with_no_reservoir_J_per_m2": 2.0, "values_are": "means over the cells", "cells_without_a_result": 0, "barrier_standard_error_eV": 0.16, "barrier_standard_error_is": "from the 0.27 eV by which such a contact's cells usually scatter", "chemical_potentials_against_the_elements_eV": {"Ga": -0.65, "N": -0.65, "Rh": -0.52, "As": -0.52}, "cells": [{"contact_face": "(010)", "contact_strains_percent": [1.3, -5.4], "area_angstrom2": 66.2, "formula": "As28Ga64N64Rh28", "electron_barrier_eV": 1.1, "hole_barrier_eV": 2.05, "interface_energy_J_per_m2": 1.61, "k_mesh": [4, 4, 1], "largest_force_eV_per_angstrom": 0.106, "relaxation_settled": true, "thickest_mixed_layer_angstrom": 0.0, "contact_atoms": 56, "contact_atoms_over_3.6_angstrom_from_the_semiconductors": 40, "structure_from_the_learned_potential": {"lattice_angstrom": [[3.188, 5.194, 0.0], [-9.565, 5.194, 0.0], [-4.778, 0.002, 35.474]], "species": ["As", "As", "Rh", "Rh", "As", "As", "Rh", "Rh", "Rh", "Rh", "Rh", "As", "As", "As", "As", "Rh", "N", "Ga", "N", "N", "Ga", "N", "Ga", "Ga", "Ga", "Ga", "N", "Ga", "N", "Ga", "N", "N", "N", "N", "Ga", "Ga", "N", "Ga", "N", "Ga", "N", "Ga", "N", "N", "Ga", "N", "Ga", "Ga", "Ga", "N", "Ga", "N", "Ga", "N", "Ga", "N", "Ga", "N", "Ga", "N", "Ga", "N", "Ga", "N", "Ga", "N", "Ga", "N", "Ga", "N", "Ga", "N", "Ga", "N", "Ga", "N", "Ga", "N", "Ga", "N", "Ga", "N", "Ga", "N", "Ga", "N", "Ga", "N", "Ga", "N", "Ga", "N", "Ga", "N", "Ga", "N", "Ga", "N", "Ga", "N", "Ga", "N", "Ga", "N", "Ga", "N", "Ga", "N", "Ga", "N", "Ga", "N", "Ga", "Ga", "N", "Ga", "N", "N", "Ga", "N", "Ga", "N", "Ga", "N", "Ga", "Ga", "N", "N", "N", "N", "Ga", "N", "Ga", "N", "Ga", "Ga", "Ga", "Ga", "N", "Ga", "N", "N", "Ga", "N", "Rh", "As", "As", "As", "As", "Rh", "Rh", "Rh", "Rh", "Rh", "As", "As", "Rh", "As", "Rh", "As", "Rh", "Rh", "As", "As", "As", "As", "Rh", "Rh", "Rh", "Rh", "As", "As", "As", "As", "Rh", "Rh", "Rh", "Rh", "As", "As", "As", "As", "Rh", "Rh"], "cartesian_positions_angstrom": [[-0.755, 6.238, -14.099], [0.645, 3.218, -14.116], [-8.465, 6.084, -14.133], [-1.583, 1.715, -14.003], [-5.602, 8.71, -13.983], [-4.365, 5.813, -13.926], [-6.452, 4.202, -13.838], [-3.729, 3.477, -13.814], [0.238, 4.874, -12.449], [-2.414, 5.646, -12.435], [-7.278, 8.279, -12.345], [2.644, 5.523, -12.283], [-6.833, 5.926, -12.144], [-1.659, 3.378, -12.128], [-2.163, 7.977, -12.027], [-4.644, 7.244, -11.994], [-4.851, 3.346, -10.236], [-4.744, 5.37, -10.177], [-1.634, 3.224, -10.183], [1.613, 3.199, -10.14], [-1.605, 5.252, -10.111], [-4.792, 8.395, -10.086], [-7.924, 5.118, -10.044], [1.594, 5.107, -10.002], [0.022, 2.548, -9.294], [-3.236, 2.618, -9.276], [-0.011, 5.862, -9.21], [-6.382, 7.77, -9.194], [0.024, 0.612, -9.171], [-3.218, 7.83, -9.166], [-3.16, 5.868, -9.14], [-6.343, 5.822, -9.12], [-0.014, 3.227, -7.429], [-3.207, 3.233, -7.422], [-0.009, 5.181, -7.344], [-3.192, 5.192, -7.326], [-6.379, 8.426, -7.343], [-6.364, 10.372, -7.318], [-3.177, 8.437, -7.331], [-6.359, 5.196, -7.302], [1.586, 5.83, -6.449], [-1.599, 2.594, -6.476], [-1.588, 5.826, -6.432], [-7.971, 5.836, -6.42], [-7.984, 7.793, -6.45], [-4.768, 5.838, -6.408], [-1.587, 7.783, -6.435], [-4.785, 7.793, -6.424], [-1.593, 5.188, -4.589], [-1.598, 3.23, -4.628], [1.593, 5.197, -4.595], [1.587, 3.24, -4.61], [-4.78, 5.191, -4.58], [-4.778, 3.235, -4.605], [-7.971, 5.196, -4.584], [-4.782, 8.436, -4.594], [-3.188, 2.599, -3.682], [0.0, 5.836, -3.682], [0.0, 2.599, -3.682], [0.0, 0.642, -3.682], [-3.188, 7.792, -3.682], [-3.188, 5.836, -3.682], [-6.377, 7.792, -3.682], [-6.377, 5.836, -3.682], [0.0, 5.196, -1.841], [0.0, 3.239, -1.841], [0.0, 0.002, -1.841], [-6.377, 8.433, -1.841], [-3.188, 5.196, -1.841], [-3.188, 3.239, -1.841], [-6.377, 5.196, -1.841], [-3.188, 8.433, -1.841], [-1.594, 2.599, -0.92], [1.594, 5.836, -0.92], [1.594, 2.599, -0.92], [-7.971, 5.836, -0.92], [-4.783, 2.599, -0.92], [-1.594, 5.836, -0.92], [-4.783, 7.792, -0.92], [-4.783, 5.836, -0.92], [1.594, 5.196, 0.92], [1.594, 3.239, 0.92], [-7.971, 5.196, 0.92], [-4.783, 8.433, 0.92], [-1.594, 5.196, 0.92], [-1.594, 3.239, 0.92], [-4.783, 5.196, 0.92], [-4.783, 3.239, 0.92], [0.0, 2.599, 1.841], [0.0, 0.642, 1.841], [-6.377, 7.792, 1.841], [-6.377, 5.836, 1.841], [-3.188, 2.599, 1.841], [0.0, 5.836, 1.841], [-3.188, 7.792, 1.841], [-3.188, 5.836, 1.841], [0.0, 0.002, 3.682], [-6.377, 8.433, 3.682], [-6.377, 5.196, 3.682], [-3.188, 8.433, 3.682], [0.0, 5.196, 3.682], [0.0, 3.239, 3.682], [-3.188, 5.196, 3.682], [-3.188, 3.239, 3.682], [1.593, 2.602, 4.596], [-7.978, 5.839, 4.61], [-4.782, 7.795, 4.584], [-4.782, 5.84, 4.593], [-1.593, 2.593, 4.589], [1.591, 5.829, 4.628], [-4.78, 2.596, 4.58], [-1.59, 5.834, 4.604], [-4.784, 5.202, 6.424], [-1.586, 5.193, 6.435], [-4.766, 3.248, 6.408], [-7.984, 5.202, 6.45], [-4.781, 8.44, 6.419], [-1.587, 3.236, 6.431], [1.59, 5.197, 6.476], [1.588, 3.24, 6.448], [-3.169, 7.801, 7.302], [-3.177, 5.848, 7.331], [-6.363, 7.784, 7.317], [-6.379, 5.837, 7.343], [-3.19, 2.604, 7.326], [-0.008, 2.593, 7.343], [-0.018, 5.839, 7.421], [-0.013, 0.639, 7.428], [-3.154, 8.432, 9.118], [-3.157, 3.283, 9.14], [-3.217, 5.245, 9.166], [-6.351, 8.415, 9.168], [-6.382, 5.186, 9.195], [-0.008, 3.277, 9.209], [-0.046, 5.227, 9.275], [-6.353, 10.352, 9.294], [-7.967, 7.719, 10.0], [-4.735, 7.727, 10.043], [-4.791, 5.81, 10.085], [-1.601, 2.663, 10.108], [-7.952, 5.809, 10.143], [1.555, 5.831, 10.185], [-4.742, 2.784, 10.173], [-1.661, 5.956, 10.234], [-4.638, 4.66, 11.997], [-2.161, 5.392, 12.024], [1.53, 5.985, 12.134], [-3.64, 8.532, 12.141], [-6.92, 8.131, 12.286], [-7.274, 5.691, 12.346], [-2.41, 3.061, 12.436], [0.242, 2.284, 12.452], [-0.536, 6.079, 13.808], [-3.258, 6.807, 13.83], [-5.597, 6.118, 13.984], [-4.362, 3.221, 13.923], [1.608, 4.319, 14.007], [-8.916, 5.819, 14.12], [-5.273, 8.686, 14.137], [-0.752, 3.644, 14.102], [-4.504, 4.832, 15.815], [0.327, 2.286, 15.924], [-3.475, 8.439, 15.837], [1.327, 5.881, 15.882], [-2.143, 5.545, 15.772], [-6.886, 8.115, 15.937], [-2.424, 2.997, 15.79], [-7.219, 5.558, 16.03], [-3.225, 6.854, 17.674], [1.558, 4.257, 17.794], [-4.247, 3.225, 17.684], [-9.031, 5.82, 17.788], [-5.596, 6.194, 17.772], [-0.813, 3.599, 17.706], [-5.295, 8.698, 17.896], [-0.511, 6.103, 17.585], [-4.459, 4.881, 19.55], [0.278, 2.233, 19.653], [-3.458, 8.475, 19.598], [1.306, 5.84, 19.636], [-2.105, 5.518, 19.538], [-6.928, 8.138, 19.703], [-2.435, 2.961, 19.458], [-7.212, 5.59, 19.702]]}, "structure_relaxed_in_r2scan": {"lattice_angstrom": [[3.188, 5.194, 0.0], [-9.565, 5.194, 0.0], [-4.761, 0.044, 35.524]], "species": ["As", "As", "Rh", "Rh", "As", "As", "Rh", "Rh", "Rh", "Rh", "Rh", "As", "As", "As", "As", "Rh", "N", "Ga", "N", "N", "Ga", "N", "Ga", "Ga", "Ga", "Ga", "N", "Ga", "N", "Ga", "N", "N", "N", "N", "Ga", "Ga", "N", "Ga", "N", "Ga", "N", "Ga", "N", "N", "Ga", "N", "Ga", "Ga", "Ga", "N", "Ga", "N", "Ga", "N", "Ga", "N", "Ga", "N", "Ga", "N", "Ga", "N", "Ga", "N", "Ga", "N", "Ga", "N", "Ga", "N", "Ga", "N", "Ga", "N", "Ga", "N", "Ga", "N", "Ga", "N", "Ga", "N", "Ga", "N", "Ga", "N", "Ga", "N", "Ga", "N", "Ga", "N", "Ga", "N", "Ga", "N", "Ga", "N", "Ga", "N", "Ga", "N", "Ga", "N", "Ga", "N", "Ga", "N", "Ga", "N", "Ga", "N", "Ga", "Ga", "N", "Ga", "N", "N", "Ga", "N", "Ga", "N", "Ga", "N", "Ga", "Ga", "N", "N", "N", "N", "Ga", "N", "Ga", "N", "Ga", "Ga", "Ga", "Ga", "N", "Ga", "N", "N", "Ga", "N", "Rh", "As", "As", "As", "As", "Rh", "Rh", "Rh", "Rh", "Rh", "As", "As", "Rh", "As", "Rh", "As", "Rh", "Rh", "As", "As", "As", "As", "Rh", "Rh", "Rh", "Rh", "As", "As", "As", "As", "Rh", "Rh", "Rh", "Rh", "As", "As", "As", "As", "Rh", "Rh"], "cartesian_positions_angstrom": [[-0.745, 6.215, -14.121], [0.627, 3.195, -14.146], [-8.481, 6.052, -14.178], [-1.59, 1.731, -13.998], [-5.612, 8.724, -13.982], [-4.373, 5.812, -13.923], [-6.451, 4.221, -13.843], [-3.752, 3.471, -13.814], [0.248, 4.84, -12.476], [-2.397, 5.637, -12.44], [-7.27, 8.28, -12.363], [2.633, 5.519, -12.265], [-6.869, 5.925, -12.149], [-1.657, 3.385, -12.129], [-2.192, 7.969, -12.028], [-4.65, 7.221, -11.993], [-4.857, 3.338, -10.253], [-4.74, 5.372, -10.18], [-1.63, 3.211, -10.186], [1.618, 3.18, -10.122], [-1.6, 5.244, -10.122], [-4.786, 8.369, -10.066], [-7.922, 5.096, -10.057], [1.588, 5.09, -10.013], [0.028, 2.529, -9.295], [-3.235, 2.6, -9.289], [-0.013, 5.849, -9.202], [-6.384, 7.756, -9.189], [0.024, 0.59, -9.169], [-3.211, 7.814, -9.16], [-3.153, 5.854, -9.133], [-6.343, 5.805, -9.115], [-0.013, 3.217, -7.425], [-3.206, 3.22, -7.424], [-0.011, 5.172, -7.352], [-3.19, 5.178, -7.33], [-6.376, 8.415, -7.33], [-6.362, 10.362, -7.326], [-3.175, 8.425, -7.323], [-6.355, 5.185, -7.308], [1.587, 5.816, -6.446], [-1.599, 2.578, -6.481], [-1.588, 5.814, -6.427], [-7.967, 5.826, -6.418], [-7.984, 7.78, -6.451], [-4.764, 5.828, -6.405], [-1.584, 7.77, -6.437], [-4.784, 7.78, -6.422], [-1.593, 5.184, -4.589], [-1.598, 3.227, -4.628], [1.593, 5.192, -4.597], [1.587, 3.236, -4.608], [-4.78, 5.186, -4.58], [-4.776, 3.23, -4.603], [-7.971, 5.192, -4.586], [-4.78, 8.431, -4.59], [-3.188, 2.599, -3.682], [0.0, 5.836, -3.682], [0.0, 2.599, -3.682], [0.0, 0.642, -3.682], [-3.188, 7.792, -3.682], [-3.188, 5.836, -3.682], [-6.377, 7.792, -3.682], [-6.377, 5.836, -3.682], [0.0, 5.196, -1.841], [0.0, 3.239, -1.841], [0.0, 0.002, -1.841], [-6.377, 8.433, -1.841], [-3.188, 5.196, -1.841], [-3.188, 3.239, -1.841], [-6.377, 5.196, -1.841], [-3.188, 8.433, -1.841], [-1.594, 2.599, -0.92], [1.594, 5.836, -0.92], [1.594, 2.599, -0.92], [-7.971, 5.836, -0.92], [-4.783, 2.599, -0.92], [-1.594, 5.836, -0.92], [-4.783, 7.792, -0.92], [-4.783, 5.836, -0.92], [1.594, 5.196, 0.92], [1.594, 3.239, 0.92], [-7.971, 5.196, 0.92], [-4.783, 8.433, 0.92], [-1.594, 5.196, 0.92], [-1.594, 3.239, 0.92], [-4.783, 5.196, 0.92], [-4.783, 3.239, 0.92], [0.0, 2.599, 1.841], [0.0, 0.642, 1.841], [-6.377, 7.792, 1.841], [-6.377, 5.836, 1.841], [-3.188, 2.599, 1.841], [0.0, 5.836, 1.841], [-3.188, 7.792, 1.841], [-3.188, 5.836, 1.841], [0.0, 0.002, 3.682], [-6.377, 8.433, 3.682], [-6.377, 5.196, 3.682], [-3.188, 8.433, 3.682], [0.0, 5.196, 3.682], [0.0, 3.239, 3.682], [-3.188, 5.196, 3.682], [-3.188, 3.239, 3.682], [1.593, 2.602, 4.599], [-7.978, 5.84, 4.604], [-4.782, 7.796, 4.588], [-4.78, 5.842, 4.585], [-1.592, 2.594, 4.592], [1.591, 5.831, 4.623], [-4.78, 2.596, 4.583], [-1.588, 5.834, 4.598], [-4.779, 5.202, 6.42], [-1.58, 5.192, 6.435], [-4.759, 3.25, 6.406], [-7.98, 5.203, 6.45], [-4.777, 8.442, 6.418], [-1.583, 3.237, 6.427], [1.593, 5.196, 6.479], [1.591, 3.24, 6.446], [-3.163, 7.805, 7.306], [-3.171, 5.85, 7.32], [-6.359, 7.787, 7.327], [-6.371, 5.84, 7.327], [-3.184, 2.604, 7.33], [-0.006, 2.597, 7.352], [-0.014, 5.839, 7.422], [-0.01, 0.64, 7.422], [-3.148, 8.437, 9.111], [-3.144, 3.292, 9.128], [-3.203, 5.251, 9.159], [-6.348, 8.415, 9.166], [-6.376, 5.194, 9.188], [-0.004, 3.288, 9.196], [-0.038, 5.233, 9.288], [-6.341, 10.354, 9.295], [-7.971, 7.72, 10.012], [-4.727, 7.73, 10.054], [-4.777, 5.809, 10.064], [-1.591, 2.683, 10.117], [-7.94, 5.811, 10.12], [1.566, 5.844, 10.186], [-4.731, 2.813, 10.174], [-1.66, 5.975, 10.249], [-4.636, 4.663, 11.988], [-2.178, 5.412, 12.024], [1.548, 6.023, 12.126], [-3.667, 8.563, 12.144], [-6.915, 8.159, 12.26], [-7.253, 5.726, 12.359], [-2.381, 3.082, 12.437], [0.265, 2.286, 12.472], [-0.546, 6.11, 13.805], [-3.245, 6.861, 13.838], [-5.595, 6.17, 13.979], [-4.357, 3.256, 13.918], [1.617, 4.371, 13.995], [-8.919, 5.835, 14.142], [-5.274, 8.693, 14.175], [-0.728, 3.662, 14.115], [-4.529, 4.852, 15.81], [0.297, 2.31, 15.99], [-3.476, 8.493, 15.847], [1.314, 5.931, 15.889], [-2.148, 5.588, 15.776], [-6.914, 8.174, 15.96], [-2.419, 3.064, 15.836], [-7.223, 5.62, 16.059], [-3.212, 6.918, 17.688], [1.572, 4.322, 17.832], [-4.232, 3.26, 17.688], [-9.015, 5.858, 17.832], [-5.588, 6.242, 17.782], [-0.805, 3.646, 17.739], [-5.311, 8.72, 17.913], [-0.529, 6.122, 17.607], [-4.486, 4.904, 19.528], [0.255, 2.256, 19.709], [-3.466, 8.528, 19.633], [1.309, 5.896, 19.674], [-2.133, 5.579, 19.563], [-6.928, 8.185, 19.744], [-2.439, 3.023, 19.461], [-7.201, 5.661, 19.687]]}}, {"contact_face": "(100)", "contact_strains_percent": [4.7, -4.1], "area_angstrom2": 66.2, "formula": "As24Ga64N64Rh30", "electron_barrier_eV": 1.41, "hole_barrier_eV": 1.74, "interface_energy_J_per_m2": 1.74, "k_mesh": [4, 4, 1], "largest_force_eV_per_angstrom": 0.089, "relaxation_settled": true, "thickest_mixed_layer_angstrom": 0.0, "contact_atoms": 54, "contact_atoms_over_3.6_angstrom_from_the_semiconductors": 34, "structure_from_the_learned_potential": {"lattice_angstrom": [[6.377, 0.0, 0.0], [0.0, 10.388, 0.0], [0.326, -0.887, 35.497]], "species": ["Rh", "Rh", "Rh", "Rh", "Rh", "Rh", "As", "As", "As", "As", "As", "As", "Rh", "Rh", "Rh", "Rh", "Rh", "Rh", "N", "N", "Ga", "N", "N", "Ga", "Ga", "Ga", "Ga", "Ga", "Ga", "N", "Ga", "N", "N", "N", "N", "N", "Ga", "Ga", "N", "N", "Ga", "Ga", "N", "N", "N", "N", "Ga", "Ga", "Ga", "Ga", "Ga", "N", "Ga", "N", "Ga", "N", "Ga", "N", "Ga", "N", "Ga", "N", "Ga", "N", "Ga", "N", "Ga", "N", "Ga", "N", "Ga", "N", "Ga", "N", "Ga", "N", "Ga", "N", "Ga", "N", "Ga", "N", "Ga", "N", "Ga", "N", "Ga", "N", "Ga", "N", "Ga", "N", "Ga", "N", "Ga", "N", "Ga", "N", "Ga", "N", "Ga", "N", "Ga", "N", "Ga", "N", "Ga", "N", "Ga", "N", "Ga", "N", "Ga", "N", "Ga", "Ga", "Ga", "N", "Ga", "N", "N", "N", "Ga", "Ga", "N", "N", "Ga", "Ga", "N", "N", "N", "N", "N", "Ga", "N", "Ga", "Ga", "Ga", "Ga", "Ga", "Ga", "N", "N", "Ga", "N", "N", "Rh", "Rh", "Rh", "Rh", "Rh", "Rh", "As", "As", "As", "As", "As", "As", "Rh", "Rh", "Rh", "Rh", "Rh", "Rh", "As", "As", "As", "As", "As", "As", "Rh", "Rh", "Rh", "Rh", "Rh", "Rh", "As", "As", "As", "As", "As", "As"], "cartesian_positions_angstrom": [[1.029, 0.563, -15.13], [4.93, 5.77, -15.117], [1.142, 4.082, -14.925], [1.162, 7.425, -14.928], [4.923, 9.236, -14.87], [4.914, 2.256, -14.916], [3.551, 4.032, -13.76], [3.499, 7.472, -13.723], [3.945, 0.559, -13.188], [0.362, 9.229, -13.125], [0.309, 2.306, -13.143], [0.373, 5.735, -13.01], [1.747, 0.598, -12.427], [4.438, 5.732, -12.394], [1.776, 3.884, -12.172], [4.591, 8.904, -12.113], [1.712, 7.572, -12.124], [4.552, 2.621, -12.114], [1.602, 8.356, -10.112], [4.771, 3.195, -10.092], [1.603, 10.311, -10.092], [1.61, 3.325, -10.08], [4.772, 8.487, -10.049], [4.767, 5.148, -10.065], [1.617, 5.24, -9.994], [4.776, 10.395, -9.975], [0.026, 2.606, -9.264], [6.365, 7.781, -9.238], [3.165, 2.6, -9.221], [0.021, 0.65, -9.201], [3.198, 7.784, -9.2], [6.359, 5.839, -9.184], [3.166, 0.648, -9.169], [3.209, 5.849, -9.124], [0.003, 3.227, -7.382], [6.376, 8.426, -7.374], [0.004, 10.379, -7.338], [-0.002, 5.18, -7.336], [3.186, 3.227, -7.356], [3.187, 8.431, -7.348], [3.184, 10.379, -7.321], [3.19, 5.177, -7.304], [4.786, 0.637, -6.437], [1.589, 0.64, -6.43], [1.588, 5.832, -6.426], [4.789, 5.832, -6.423], [4.788, 2.594, -6.451], [1.59, 7.788, -6.442], [1.59, 2.596, -6.442], [4.786, 7.79, -6.44], [4.784, -0.001, -4.591], [4.783, 8.433, -4.601], [4.785, 5.19, -4.586], [4.784, 3.234, -4.606], [1.593, -0.002, -4.588], [1.592, 8.431, -4.601], [1.592, 5.192, -4.587], [1.592, 3.237, -4.601], [3.188, 7.792, -3.682], [3.188, 5.836, -3.682], [3.188, 2.599, -3.682], [3.188, 0.642, -3.682], [6.377, 7.792, -3.682], [6.377, 5.836, -3.682], [6.377, 2.599, -3.682], [6.377, 0.642, -3.682], [6.377, 0.002, -1.841], [6.377, 8.433, -1.841], [6.377, 5.196, -1.841], [6.377, 3.239, -1.841], [3.188, 0.002, -1.841], [3.188, 8.433, -1.841], [3.188, 5.196, -1.841], [3.188, 3.239, -1.841], [4.783, 7.792, -0.92], [4.783, 5.836, -0.92], [4.783, 2.599, -0.92], [4.783, 0.642, -0.92], [1.594, 7.792, -0.92], [1.594, 5.836, -0.92], [1.594, 2.599, -0.92], [1.594, 0.642, -0.92], [1.594, 0.002, 0.92], [1.594, 8.433, 0.92], [1.594, 5.196, 0.92], [1.594, 3.239, 0.92], [4.783, 0.002, 0.92], [4.783, 8.433, 0.92], [4.783, 5.196, 0.92], [4.783, 3.239, 0.92], [6.377, 7.792, 1.841], [6.377, 5.836, 1.841], [6.377, 2.599, 1.841], [6.377, 0.642, 1.841], [3.188, 7.792, 1.841], [3.188, 5.836, 1.841], [3.188, 2.599, 1.841], [3.188, 0.642, 1.841], [3.188, 0.002, 3.682], [3.188, 8.433, 3.682], [3.188, 5.196, 3.682], [3.188, 3.239, 3.682], [6.377, 0.002, 3.682], [6.377, 8.433, 3.682], [6.377, 5.196, 3.682], [6.377, 3.239, 3.682], [1.594, 7.793, 4.592], [1.593, 5.838, 4.6], [1.592, 2.596, 4.587], [1.592, 0.64, 4.605], [4.784, 7.791, 4.589], [4.784, 5.836, 4.602], [4.785, 2.598, 4.587], [4.784, 0.642, 4.6], [1.591, 5.2, 6.44], [4.787, 10.395, 6.441], [4.787, 5.2, 6.444], [1.588, 3.243, 6.423], [1.589, 10.394, 6.451], [4.788, 3.244, 6.426], [4.788, 8.438, 6.43], [1.591, 8.437, 6.436], [3.187, 2.592, 7.305], [3.193, 7.793, 7.322], [3.188, 5.844, 7.349], [3.191, 0.641, 7.355], [6.378, 2.594, 7.336], [6.375, 7.793, 7.339], [0.001, 5.84, 7.375], [6.373, 0.64, 7.381], [3.166, 3.268, 9.125], [3.212, 8.453, 9.17], [0.015, 3.256, 9.185], [3.177, 5.204, 9.202], [6.356, 8.455, 9.202], [3.215, 10.405, 9.219], [0.015, 5.199, 9.24], [6.35, 10.411, 9.261], [1.602, 7.82, 9.988], [4.757, 2.663, 10.001], [1.609, 2.564, 10.06], [1.605, 5.91, 10.058], [4.768, 0.747, 10.082], [4.776, 7.727, 10.088], [1.606, 0.612, 10.084], [4.774, 5.773, 10.109], [1.82, 10.394, 12.097], [4.668, 4.98, 12.115], [1.801, 6.31, 12.129], [4.604, 1.289, 12.179], [1.94, 3.129, 12.395], [4.622, 8.352, 12.434], [6.005, 3.137, 13.014], [6.059, 10.07, 13.113], [6.028, 6.613, 13.146], [2.431, 8.349, 13.212], [2.89, 4.861, 13.717], [2.814, 1.417, 13.748], [1.468, 6.613, 14.914], [1.444, 10.028, 14.874], [5.231, 4.81, 14.902], [5.234, 1.457, 14.955], [1.446, 3.163, 15.114], [5.349, 8.324, 15.132], [3.833, 6.646, 15.958], [3.858, 10.019, 15.952], [3.798, 3.136, 16.056], [0.642, 4.882, 16.618], [0.777, 8.347, 16.619], [0.649, 1.391, 16.597], [2.079, 6.592, 17.734], [2.123, 10.109, 17.629], [2.073, 3.107, 17.824], [4.633, 4.916, 17.66], [4.578, 8.291, 17.87], [4.624, 1.424, 17.771], [6.065, 6.629, 18.896], [5.932, 10.041, 18.875], [6.052, 3.132, 18.888], [2.909, 4.867, 19.436], [2.851, 8.373, 19.553], [2.863, 1.358, 19.533]]}, "structure_relaxed_in_r2scan": {"lattice_angstrom": [[6.377, 0.0, 0.0], [0.0, 10.388, 0.0], [0.464, -0.927, 35.395]], "species": ["Rh", "Rh", "Rh", "Rh", "Rh", "Rh", "As", "As", "As", "As", "As", "As", "Rh", "Rh", "Rh", "Rh", "Rh", "Rh", "N", "N", "Ga", "N", "N", "Ga", "Ga", "Ga", "Ga", "Ga", "Ga", "N", "Ga", "N", "N", "N", "N", "N", "Ga", "Ga", "N", "N", "Ga", "Ga", "N", "N", "N", "N", "Ga", "Ga", "Ga", "Ga", "Ga", "N", "Ga", "N", "Ga", "N", "Ga", "N", "Ga", "N", "Ga", "N", "Ga", "N", "Ga", "N", "Ga", "N", "Ga", "N", "Ga", "N", "Ga", "N", "Ga", "N", "Ga", "N", "Ga", "N", "Ga", "N", "Ga", "N", "Ga", "N", "Ga", "N", "Ga", "N", "Ga", "N", "Ga", "N", "Ga", "N", "Ga", "N", "Ga", "N", "Ga", "N", "Ga", "N", "Ga", "N", "Ga", "N", "Ga", "N", "Ga", "N", "Ga", "N", "Ga", "Ga", "Ga", "N", "Ga", "N", "N", "N", "Ga", "Ga", "N", "N", "Ga", "Ga", "N", "N", "N", "N", "N", "Ga", "N", "Ga", "Ga", "Ga", "Ga", "Ga", "Ga", "N", "N", "Ga", "N", "N", "Rh", "Rh", "Rh", "Rh", "Rh", "Rh", "As", "As", "As", "As", "As", "As", "Rh", "Rh", "Rh", "Rh", "Rh", "Rh", "As", "As", "As", "As", "As", "As", "Rh", "Rh", "Rh", "Rh", "Rh", "Rh", "As", "As", "As", "As", "As", "As"], "cartesian_positions_angstrom": [[0.947, 0.554, -15.075], [4.85, 5.805, -15.08], [1.026, 4.118, -14.922], [1.123, 7.511, -14.915], [4.808, 9.345, -14.798], [4.755, 2.268, -14.905], [3.433, 4.07, -13.798], [3.504, 7.529, -13.673], [3.944, 0.465, -12.839], [0.515, 9.348, -13.03], [0.089, 2.476, -13.116], [0.279, 5.755, -13.042], [1.712, 0.94, -12.46], [4.379, 5.724, -12.385], [1.708, 3.94, -12.183], [4.805, 8.775, -12.039], [1.675, 7.446, -12.126], [4.402, 2.724, -12.083], [1.626, 8.379, -10.137], [4.76, 3.218, -10.058], [1.62, 10.318, -10.175], [1.605, 3.349, -10.086], [4.808, 8.485, -9.979], [4.786, 5.163, -10.055], [1.648, 5.275, -10.029], [4.795, 10.386, -9.975], [0.026, 2.621, -9.274], [6.412, 7.787, -9.212], [3.153, 2.613, -9.22], [0.051, 0.661, -9.236], [3.204, 7.792, -9.195], [6.388, 5.848, -9.176], [3.168, 0.65, -9.2], [3.228, 5.862, -9.11], [0.006, 3.229, -7.384], [6.397, 8.435, -7.355], [0.021, 10.386, -7.363], [0.011, 5.182, -7.342], [3.184, 3.23, -7.349], [3.193, 8.438, -7.34], [3.185, 10.383, -7.343], [3.198, 5.182, -7.304], [4.795, 0.639, -6.455], [1.597, 0.645, -6.436], [1.596, 5.834, -6.42], [4.8, 5.836, -6.422], [4.79, 2.596, -6.458], [1.603, 7.79, -6.431], [1.59, 2.6, -6.442], [4.796, 7.794, -6.443], [4.785, 0.002, -4.604], [4.785, 8.434, -4.599], [4.786, 5.191, -4.591], [4.784, 3.234, -4.607], [1.594, 0.0, -4.595], [1.595, 8.434, -4.593], [1.593, 5.192, -4.588], [1.592, 3.237, -4.598], [3.188, 7.792, -3.682], [3.188, 5.836, -3.682], [3.188, 2.599, -3.682], [3.188, 0.642, -3.682], [6.377, 7.792, -3.682], [6.377, 5.836, -3.682], [6.377, 2.599, -3.682], [6.377, 0.642, -3.682], [6.377, 0.002, -1.841], [6.377, 8.433, -1.841], [6.377, 5.196, -1.841], [6.377, 3.239, -1.841], [3.188, 0.002, -1.841], [3.188, 8.433, -1.841], [3.188, 5.196, -1.841], [3.188, 3.239, -1.841], [4.783, 7.792, -0.92], [4.783, 5.836, -0.92], [4.783, 2.599, -0.92], [4.783, 0.642, -0.92], [1.594, 7.792, -0.92], [1.594, 5.836, -0.92], [1.594, 2.599, -0.92], [1.594, 0.642, -0.92], [1.594, 0.002, 0.92], [1.594, 8.433, 0.92], [1.594, 5.196, 0.92], [1.594, 3.239, 0.92], [4.783, 0.002, 0.92], [4.783, 8.433, 0.92], [4.783, 5.196, 0.92], [4.783, 3.239, 0.92], [6.377, 7.792, 1.841], [6.377, 5.836, 1.841], [6.377, 2.599, 1.841], [6.377, 0.642, 1.841], [3.188, 7.792, 1.841], [3.188, 5.836, 1.841], [3.188, 2.599, 1.841], [3.188, 0.642, 1.841], [3.188, 0.002, 3.682], [3.188, 8.433, 3.682], [3.188, 5.196, 3.682], [3.188, 3.239, 3.682], [6.377, 0.002, 3.682], [6.377, 8.433, 3.682], [6.377, 5.196, 3.682], [6.377, 3.239, 3.682], [1.592, 7.793, 4.604], [1.592, 5.838, 4.6], [1.59, 2.594, 4.591], [1.592, 0.637, 4.608], [4.783, 7.791, 4.597], [4.782, 5.837, 4.596], [4.784, 2.596, 4.589], [4.784, 0.641, 4.598], [1.58, 5.199, 6.444], [4.786, 10.393, 6.443], [4.774, 5.196, 6.436], [1.575, 3.24, 6.422], [1.586, 10.389, 6.459], [4.78, 3.239, 6.421], [4.781, 8.436, 6.439], [1.583, 8.431, 6.457], [3.177, 2.587, 7.305], [3.192, 7.789, 7.347], [3.182, 5.844, 7.343], [3.192, 0.635, 7.35], [6.364, 2.588, 7.344], [6.358, 7.791, 7.366], [-0.019, 5.84, 7.361], [6.369, 0.634, 7.385], [3.145, 3.27, 9.109], [3.212, 8.444, 9.208], [-0.013, 3.255, 9.179], [3.167, 5.2, 9.2], [6.329, 8.453, 9.24], [3.226, 10.408, 9.222], [-0.031, 5.195, 9.222], [6.345, 10.415, 9.276], [1.586, 7.794, 9.988], [4.724, 2.684, 10.033], [1.589, 2.571, 10.053], [1.57, 5.895, 10.002], [4.77, 0.76, 10.089], [4.761, 7.716, 10.173], [1.615, 0.626, 10.052], [4.748, 5.779, 10.138], [1.93, 10.502, 12.063], [4.658, 4.824, 12.119], [1.58, 6.185, 12.072], [4.613, 1.352, 12.194], [1.96, 3.108, 12.394], [4.632, 8.679, 12.476], [6.056, 3.142, 13.049], [6.23, 10.244, 13.07], [5.841, 6.7, 13.028], [2.397, 8.263, 12.914], [2.851, 4.892, 13.685], [2.877, 1.441, 13.81], [1.511, 6.651, 14.863], [1.564, 9.973, 14.848], [5.215, 4.844, 14.898], [5.267, 1.463, 14.953], [1.462, 3.174, 15.082], [5.372, 8.235, 15.084], [3.833, 6.643, 15.917], [3.917, 9.972, 15.889], [3.838, 3.162, 16.04], [0.671, 4.919, 16.558], [0.801, 8.333, 16.569], [0.719, 1.352, 16.53], [2.106, 6.598, 17.693], [2.149, 10.066, 17.602], [2.067, 3.095, 17.768], [4.678, 4.95, 17.631], [4.658, 8.298, 17.811], [4.656, 1.401, 17.707], [6.11, 6.663, 18.894], [5.979, 10.054, 18.83], [6.057, 3.103, 18.821], [2.939, 4.875, 19.38], [2.941, 8.394, 19.52], [2.876, 1.332, 19.474]]}}, {"contact_face": "(100)", "contact_strains_percent": [2.9, -2.5], "area_angstrom2": 66.2, "formula": "As36Ga64N64Rh30", "electron_barrier_eV": 1.24, "hole_barrier_eV": 1.91, "interface_energy_J_per_m2": 1.88, "k_mesh": [4, 4, 1], "largest_force_eV_per_angstrom": 0.081, "relaxation_settled": true, "thickest_mixed_layer_angstrom": 0.0, "contact_atoms": 66, "contact_atoms_over_3.6_angstrom_from_the_semiconductors": 54, "structure_from_the_learned_potential": {"lattice_angstrom": [[3.188, 5.194, 0.0], [-9.565, 5.194, 0.0], [-5.502, 0.782, 38.56]], "species": ["As", "As", "As", "Rh", "Rh", "Rh", "Rh", "Rh", "Rh", "As", "As", "As", "As", "As", "As", "N", "N", "Ga", "N", "Ga", "Ga", "Ga", "N", "N", "Ga", "N", "Ga", "Ga", "Ga", "N", "N", "N", "N", "Ga", "Ga", "N", "N", "Ga", "Ga", "N", "N", "N", "Ga", "N", "Ga", "Ga", "Ga", "Ga", "N", "Ga", "N", "Ga", "N", "Ga", "N", "Ga", "N", "Ga", "N", "Ga", "N", "Ga", "N", "Ga", "N", "Ga", "N", "Ga", "N", "Ga", "N", "Ga", "N", "Ga", "N", "Ga", "N", "Ga", "N", "Ga", "N", "Ga", "N", "Ga", "N", "Ga", "N", "Ga", "N", "Ga", "N", "Ga", "N", "Ga", "N", "Ga", "N", "Ga", "N", "Ga", "N", "Ga", "N", "Ga", "N", "Ga", "N", "Ga", "N", "Ga", "N", "Ga", "Ga", "N", "Ga", "N", "N", "Ga", "N", "Ga", "Ga", "N", "Ga", "N", "N", "N", "Ga", "N", "N", "N", "Ga", "Ga", "Ga", "N", "Ga", "Ga", "N", "N", "Ga", "Ga", "Ga", "N", "N", "As", "As", "As", "As", "As", "As", "Rh", "Rh", "Rh", "Rh", "Rh", "Rh", "As", "As", "As", "As", "As", "As", "Rh", "Rh", "Rh", "Rh", "Rh", "Rh", "As", "As", "As", "As", "As", "As", "Rh", "Rh", "Rh", "Rh", "Rh", "Rh", "As", "As", "As", "As", "As", "As", "Rh", "Rh", "Rh", "Rh", "Rh", "Rh", "As", "As", "As"], "cartesian_positions_angstrom": [[-2.536, 1.514, -14.777], [-5.765, 3.265, -14.773], [-8.896, 4.987, -14.737], [-3.703, 6.492, -13.671], [-0.4, 4.73, -13.633], [-6.665, 5.243, -13.635], [-6.851, 8.241, -13.508], [-3.608, 3.396, -13.475], [-0.127, 1.838, -13.469], [1.774, 5.116, -12.556], [-1.545, 6.558, -12.426], [-4.672, 8.431, -12.382], [-4.777, 5.049, -12.197], [-1.593, 3.236, -12.155], [-7.951, 7.035, -11.783], [-4.784, 8.479, -10.276], [-1.578, 3.357, -10.238], [1.592, 5.064, -10.144], [1.561, 3.084, -10.141], [-1.6, 5.397, -10.131], [-7.958, 5.223, -10.053], [-4.782, 5.061, -9.847], [-4.79, 3.199, -9.896], [0.06, 5.828, -9.235], [-6.346, 7.773, -9.236], [-0.053, 0.596, -9.203], [-0.049, 2.559, -9.219], [-3.213, 7.799, -9.208], [-3.171, 2.602, -9.224], [-3.192, 5.858, -9.144], [-6.377, 5.836, -9.118], [-6.369, 8.42, -7.398], [-0.012, 3.228, -7.401], [0.008, 5.189, -7.36], [-6.389, 10.369, -7.332], [-3.143, 3.227, -7.362], [-3.232, 8.424, -7.344], [-3.165, 5.181, -7.304], [-6.394, 5.174, -7.278], [-1.571, 5.84, -6.442], [1.592, 5.824, -6.438], [-7.994, 5.838, -6.43], [-1.59, 7.8, -6.464], [-4.78, 5.819, -6.422], [-7.975, 7.788, -6.459], [-4.794, 7.774, -6.42], [-1.585, 2.587, -6.423], [-1.589, 5.199, -4.589], [-1.589, 3.241, -4.601], [1.593, 5.19, -4.586], [1.594, 3.235, -4.622], [-4.781, 5.184, -4.576], [-4.782, 3.232, -4.614], [-7.976, 5.195, -4.58], [-4.79, 8.434, -4.598], [-3.188, 2.599, -3.682], [0.0, 5.836, -3.682], [0.0, 2.599, -3.682], [0.0, 0.642, -3.682], [-3.188, 7.792, -3.682], [-3.188, 5.836, -3.682], [-6.377, 7.792, -3.682], [-6.377, 5.836, -3.682], [0.0, 5.196, -1.841], [0.0, 3.239, -1.841], [0.0, 0.002, -1.841], [-6.377, 8.433, -1.841], [-3.188, 5.196, -1.841], [-3.188, 3.239, -1.841], [-6.377, 5.196, -1.841], [-3.188, 8.433, -1.841], [-1.594, 2.599, -0.92], [1.594, 5.836, -0.92], [1.594, 2.599, -0.92], [-7.971, 5.836, -0.92], [-4.783, 2.599, -0.92], [-1.594, 5.836, -0.92], [-4.783, 7.792, -0.92], [-4.783, 5.836, -0.92], [1.594, 5.196, 0.92], [1.594, 3.239, 0.92], [-7.971, 5.196, 0.92], [-4.783, 8.433, 0.92], [-1.594, 5.196, 0.92], [-1.594, 3.239, 0.92], [-4.783, 5.196, 0.92], [-4.783, 3.239, 0.92], [0.0, 2.599, 1.841], [0.0, 0.642, 1.841], [-6.377, 7.792, 1.841], [-6.377, 5.836, 1.841], [-3.188, 2.599, 1.841], [0.0, 5.836, 1.841], [-3.188, 7.792, 1.841], [-3.188, 5.836, 1.841], [0.0, 0.002, 3.682], [-6.377, 8.433, 3.682], [-6.377, 5.196, 3.682], [-3.188, 8.433, 3.682], [0.0, 5.196, 3.682], [0.0, 3.239, 3.682], [-3.188, 5.196, 3.682], [-3.188, 3.239, 3.682], [1.599, 2.604, 4.591], [-7.97, 5.84, 4.597], [-4.784, 7.787, 4.587], [-4.784, 5.833, 4.616], [-1.592, 2.59, 4.579], [1.594, 5.831, 4.615], [-4.786, 2.601, 4.585], [-1.596, 5.839, 4.595], [-7.966, 5.191, 6.424], [-1.596, 5.188, 6.422], [-1.587, 3.231, 6.422], [-4.786, 5.205, 6.463], [-4.799, 3.25, 6.432], [-4.791, 8.429, 6.432], [1.597, 5.209, 6.467], [1.611, 3.253, 6.44], [-3.197, 2.588, 7.286], [0.021, 2.598, 7.312], [0.038, 0.644, 7.366], [-3.204, 7.784, 7.326], [-0.035, 5.834, 7.367], [-3.163, 5.833, 7.37], [-6.404, 5.835, 7.385], [-6.373, 7.79, 7.355], [-3.177, 3.246, 9.129], [-0.002, 3.273, 9.159], [-3.246, 8.428, 9.187], [-6.363, 10.396, 9.22], [-6.378, 5.19, 9.23], [-3.178, 5.193, 9.224], [-6.336, 8.443, 9.225], [-0.008, 5.218, 9.243], [-1.586, 2.494, 9.886], [1.609, 5.819, 9.946], [-4.773, 5.764, 10.018], [-1.6, 7.83, 9.995], [-4.784, 7.656, 10.099], [1.59, 2.769, 10.122], [-7.977, 5.939, 10.26], [-1.609, 5.892, 10.285], [-4.813, 4.029, 12.017], [-7.984, 5.71, 12.161], [-1.626, 2.362, 12.258], [-1.698, 5.763, 12.358], [1.47, 3.92, 12.408], [-4.856, 7.611, 12.568], [-5.946, 5.537, 13.496], [0.447, 5.905, 13.515], [-3.016, 3.805, 13.608], [0.311, 2.012, 13.623], [-6.016, 9.476, 13.637], [-2.621, 7.757, 13.678], [-7.013, 7.479, 14.787], [-0.674, 4.007, 14.782], [-3.793, 5.818, 14.812], [-3.852, 2.3, 15.353], [-7.009, 4.061, 15.31], [-0.681, 0.566, 15.409], [-2.919, 7.261, 16.528], [-6.072, 8.963, 16.489], [0.271, 5.508, 16.459], [-2.544, 4.284, 16.459], [-5.741, 6.024, 16.428], [0.62, 2.548, 16.463], [-4.838, 4.023, 17.581], [-8.017, 5.744, 17.579], [-1.646, 2.294, 17.59], [-1.64, 5.76, 18.19], [-4.836, 7.482, 18.193], [1.553, 4.022, 18.17], [-2.56, 7.759, 19.336], [-5.747, 9.486, 19.311], [0.644, 6.023, 19.291], [-2.94, 3.776, 19.294], [-6.121, 5.5, 19.272], [0.261, 2.031, 19.278], [-3.844, 5.785, 20.419], [-7.034, 7.504, 20.409], [-0.664, 4.03, 20.391], [-3.849, 2.308, 20.999], [-7.042, 4.048, 21.011], [-0.657, 0.582, 21.009], [-2.935, 7.255, 22.192], [-6.134, 8.987, 22.152], [0.245, 5.502, 22.094], [-2.578, 4.298, 22.135], [-5.763, 6.025, 22.079], [0.614, 2.544, 22.078], [-4.806, 4.016, 23.2], [-8.02, 5.724, 23.284], [-1.661, 2.294, 23.21]]}, "structure_relaxed_in_r2scan": {"lattice_angstrom": [[3.188, 5.194, 0.0], [-9.565, 5.194, 0.0], [-5.535, 0.902, 38.635]], "species": ["As", "As", "As", "Rh", "Rh", "Rh", "Rh", "Rh", "Rh", "As", "As", "As", "As", "As", "As", "N", "N", "Ga", "N", "Ga", "Ga", "Ga", "N", "N", "Ga", "N", "Ga", "Ga", "Ga", "N", "N", "N", "N", "Ga", "Ga", "N", "N", "Ga", "Ga", "N", "N", "N", "Ga", "N", "Ga", "Ga", "Ga", "Ga", "N", "Ga", "N", "Ga", "N", "Ga", "N", "Ga", "N", "Ga", "N", "Ga", "N", "Ga", "N", "Ga", "N", "Ga", "N", "Ga", "N", "Ga", "N", "Ga", "N", "Ga", "N", "Ga", "N", "Ga", "N", "Ga", "N", "Ga", "N", "Ga", "N", "Ga", "N", "Ga", "N", "Ga", "N", "Ga", "N", "Ga", "N", "Ga", "N", "Ga", "N", "Ga", "N", "Ga", "N", "Ga", "N", "Ga", "N", "Ga", "N", "Ga", "N", "Ga", "Ga", "N", "Ga", "N", "N", "Ga", "N", "Ga", "Ga", "N", "Ga", "N", "N", "N", "Ga", "N", "N", "N", "Ga", "Ga", "Ga", "N", "Ga", "Ga", "N", "N", "Ga", "Ga", "Ga", "N", "N", "As", "As", "As", "As", "As", "As", "Rh", "Rh", "Rh", "Rh", "Rh", "Rh", "As", "As", "As", "As", "As", "As", "Rh", "Rh", "Rh", "Rh", "Rh", "Rh", "As", "As", "As", "As", "As", "As", "Rh", "Rh", "Rh", "Rh", "Rh", "Rh", "As", "As", "As", "As", "As", "As", "Rh", "Rh", "Rh", "Rh", "Rh", "Rh", "As", "As", "As"], "cartesian_positions_angstrom": [[-2.537, 1.406, -14.786], [-5.723, 3.152, -14.818], [-8.934, 4.868, -14.768], [-3.524, 6.368, -13.742], [-0.521, 4.617, -13.649], [-6.7, 5.12, -13.683], [-6.937, 8.098, -13.586], [-3.474, 3.339, -13.466], [-0.279, 1.682, -13.546], [1.688, 4.938, -12.574], [-1.466, 6.521, -12.434], [-4.701, 8.302, -12.399], [-4.761, 5.016, -12.288], [-1.53, 3.127, -12.094], [-7.933, 6.564, -12.102], [-4.786, 8.505, -10.236], [-1.579, 3.385, -10.217], [1.595, 5.05, -10.088], [1.578, 3.178, -9.985], [-1.584, 5.43, -10.124], [-7.974, 5.25, -10.02], [-4.787, 5.09, -9.909], [-4.789, 3.227, -9.896], [0.058, 5.871, -9.214], [-6.366, 7.805, -9.242], [-0.053, 0.649, -9.189], [-0.004, 2.599, -9.208], [-3.218, 7.827, -9.218], [-3.177, 2.633, -9.215], [-3.195, 5.878, -9.163], [-6.37, 5.859, -9.133], [-6.354, 8.438, -7.36], [-0.029, 3.249, -7.356], [0.006, 5.202, -7.362], [-6.389, 10.385, -7.341], [-3.147, 3.253, -7.345], [-3.227, 8.443, -7.333], [-3.171, 5.204, -7.329], [-6.386, 5.196, -7.305], [-1.578, 5.858, -6.44], [1.59, 5.836, -6.428], [-7.988, 5.853, -6.43], [-1.593, 7.815, -6.468], [-4.777, 5.834, -6.42], [-7.972, 7.808, -6.465], [-4.79, 7.792, -6.418], [-1.59, 2.599, -6.416], [-1.59, 5.204, -4.601], [-1.593, 3.247, -4.582], [1.593, 5.19, -4.595], [1.594, 3.237, -4.607], [-4.781, 5.189, -4.589], [-4.782, 3.236, -4.605], [-7.975, 5.2, -4.595], [-4.786, 8.439, -4.581], [-3.188, 2.599, -3.682], [0.0, 5.836, -3.682], [0.0, 2.599, -3.682], [0.0, 0.642, -3.682], [-3.188, 7.792, -3.682], [-3.188, 5.836, -3.682], [-6.377, 7.792, -3.682], [-6.377, 5.836, -3.682], [0.0, 5.196, -1.841], [0.0, 3.239, -1.841], [0.0, 0.002, -1.841], [-6.377, 8.433, -1.841], [-3.188, 5.196, -1.841], [-3.188, 3.239, -1.841], [-6.377, 5.196, -1.841], [-3.188, 8.433, -1.841], [-1.594, 2.599, -0.92], [1.594, 5.836, -0.92], [1.594, 2.599, -0.92], [-7.971, 5.836, -0.92], [-4.783, 2.599, -0.92], [-1.594, 5.836, -0.92], [-4.783, 7.792, -0.92], [-4.783, 5.836, -0.92], [1.594, 5.196, 0.92], [1.594, 3.239, 0.92], [-7.971, 5.196, 0.92], [-4.783, 8.433, 0.92], [-1.594, 5.196, 0.92], [-1.594, 3.239, 0.92], [-4.783, 5.196, 0.92], [-4.783, 3.239, 0.92], [0.0, 2.599, 1.841], [0.0, 0.642, 1.841], [-6.377, 7.792, 1.841], [-6.377, 5.836, 1.841], [-3.188, 2.599, 1.841], [0.0, 5.836, 1.841], [-3.188, 7.792, 1.841], [-3.188, 5.836, 1.841], [0.0, 0.002, 3.682], [-6.377, 8.433, 3.682], [-6.377, 5.196, 3.682], [-3.188, 8.433, 3.682], [0.0, 5.196, 3.682], [0.0, 3.239, 3.682], [-3.188, 5.196, 3.682], [-3.188, 3.239, 3.682], [1.598, 2.605, 4.6], [-7.969, 5.842, 4.584], [-4.784, 7.786, 4.595], [-4.784, 5.833, 4.607], [-1.591, 2.59, 4.587], [1.596, 5.831, 4.605], [-4.786, 2.603, 4.595], [-1.594, 5.842, 4.579], [-7.962, 5.192, 6.418], [-1.589, 5.192, 6.415], [-1.581, 3.233, 6.417], [-4.781, 5.208, 6.466], [-4.794, 3.253, 6.431], [-4.787, 8.428, 6.429], [1.602, 5.212, 6.467], [1.614, 3.255, 6.438], [-3.188, 2.591, 7.299], [0.023, 2.602, 7.327], [0.046, 0.65, 7.345], [-3.198, 7.785, 7.338], [-0.027, 5.839, 7.341], [-3.156, 5.839, 7.342], [-6.403, 5.838, 7.366], [-6.37, 7.791, 7.363], [-3.164, 3.254, 9.124], [0.004, 3.278, 9.161], [-3.239, 8.436, 9.189], [-6.357, 10.405, 9.21], [-6.372, 5.192, 9.226], [-3.159, 5.199, 9.212], [-6.327, 8.454, 9.215], [-0.006, 5.227, 9.233], [-1.581, 2.492, 9.906], [1.616, 5.821, 9.92], [-4.763, 5.774, 9.955], [-1.586, 7.847, 10.004], [-4.778, 7.64, 10.086], [1.601, 2.799, 10.129], [-7.966, 5.956, 10.234], [-1.595, 5.906, 10.224], [-4.82, 3.961, 12.07], [-8.012, 5.714, 12.124], [-1.633, 2.383, 12.291], [-1.688, 5.745, 12.355], [1.492, 3.9, 12.44], [-4.87, 7.561, 12.562], [-6.011, 5.526, 13.453], [0.492, 5.887, 13.537], [-3.022, 3.764, 13.657], [0.331, 1.986, 13.61], [-5.942, 9.454, 13.626], [-2.68, 7.738, 13.691], [-7.028, 7.472, 14.778], [-0.693, 3.999, 14.768], [-3.818, 5.781, 14.814], [-3.886, 2.269, 15.391], [-7.035, 4.041, 15.349], [-0.716, 0.546, 15.399], [-2.985, 7.222, 16.538], [-6.129, 8.929, 16.467], [0.233, 5.461, 16.46], [-2.577, 4.27, 16.518], [-5.761, 5.992, 16.422], [0.59, 2.534, 16.48], [-4.853, 4.023, 17.595], [-8.035, 5.746, 17.587], [-1.661, 2.285, 17.613], [-1.658, 5.754, 18.197], [-4.869, 7.475, 18.192], [1.528, 4.019, 18.173], [-2.579, 7.771, 19.314], [-5.757, 9.495, 19.319], [0.633, 6.034, 19.316], [-2.971, 3.751, 19.341], [-6.163, 5.489, 19.311], [0.241, 2.02, 19.304], [-3.867, 5.774, 20.44], [-7.038, 7.501, 20.441], [-0.686, 4.031, 20.425], [-3.881, 2.295, 21.03], [-7.063, 4.029, 21.026], [-0.679, 0.58, 21.02], [-2.96, 7.247, 22.179], [-6.161, 9.004, 22.186], [0.249, 5.503, 22.112], [-2.576, 4.313, 22.174], [-5.743, 6.045, 22.152], [0.623, 2.56, 22.083], [-4.83, 4.014, 23.233], [-8.021, 5.745, 23.233], [-1.661, 2.31, 23.271]]}}], "notes_on_the_results": {"notes": ["the search could add or remove atoms at the chemical potentials given, as if from a reservoir, and the interface energy includes what that gained; had the two crystals been their only source, with pure elements left over, the same cells would give 2.00 J/m², or less if those elements reacted in turn"]}, "run_times": ["structure search with the learned potential PET-MAD, 3 runs (182 to 194 atoms): 876 to 1,055 s each on 16 vCPUs (AMD EPYC).", "r²SCAN relaxation in our DFT code, 3 runs (182 to 194 atoms): 247 to 496 s each on 16 vCPUs (AMD EPYC).", "r²SCAN single point in our DFT code (184 atoms): 1,472 s on 16 vCPUs (AMD EPYC).", "r²SCAN single point in our DFT code (182 atoms): 391 s on 16 vCPUs (AMD EPYC).", "r²SCAN single point in our DFT code (194 atoms): 179 s on 60 vCPUs (AMD EPYC)."]}